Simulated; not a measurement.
{"formula": "Sr4InN", "space_group": "Cmcm", "property": "magnetic ground state among collinear orders", "method": {"name": "r²SCAN+rVV10", "program": "dft", "known_error": "On metals with no moment on V to Ni or in an f shell in our tests, it told rightly whether a magnet has a net moment or is an antiferromagnet in 4 of 7, gave moments to 7 of 18 that have no magnetic order, and made weak magnets' moments several times too large. Its competing phases and elements may have used any of our builds. Put on one zero, their energies agreed within 0.13 meV per atom in nine of ten, but about one magnetic run in fifty ended in another state."}, "notes": ["The moments are spins alone, and a site's is that within a sphere whose radius is about 0.4 of its atom's shortest bond.", "The polarisation is averaged over about 0.1 eV.", "r²SCAN+rVV10 can give a metal moments that are too large, or that the real one lacks, and can choose the wrong order."], "caution": "Some of these results are doubtful; see the notes after them.", "structure": {"cell": {"a": 5.331, "b": 19.618, "c": 7.498}, "sites": [["Sr", "4a", 0, 0, 0], ["Sr", "4c", 0, 0.416, 0.25], ["Sr", "8f", 0, 0.1789, 0.5069], ["In", "4c", 0, 0.6086, 0.25], ["N", "4c", 0, 0.9054, 0.25]], "relaxed_in": "r²SCAN+rVV10", "starting_structure": "a calculated one from the Alexandria database"}, "values": {"magnetic_order": "ferromagnetic", "kind_of_order_is_decided_in_this_method": false, "net_moment_μB_per_formula_unit": 0.14, "magnetisation_T": 0.008, "site_moments_μB": {"In": -0.17}, "spin_polarisation_at_fermi_level_percent": 67, "list_of_orders": [{"order": "parallel spins", "energy_meV_per_magnetic_atom": 0}, {"order": "parallel spins (0.2 μB on only half of the In)", "energy_meV_per_magnetic_atom": 5.2}, {"order": "no moments", "energy_meV_per_magnetic_atom": 92}]}, "ground_state": {"method": "r²SCAN+rVV10", "program": "dft", "energy_above_hull_meV_per_atom": 24}, "notes_on_the_results": {"notes": ["A rougher run with slight opposed spins ended close enough in energy to parallel spins that those may not be the lowest, so the kind of order isn't decided.", "By their coarse meshes of k-points, the list's energies can be several meV off.", "In a separate calculation of its elastic constants at 0 K, a strain lowered the structure's energy, so it came out mechanically unstable. These values are for it undistorted.", "This is the lowest state found from nine collinear starts. The list's distances and energies, per In, are from rougher runs with fewer k-points, on the structure relaxed from parallel spins. With the two compared states relaxed and with the full k-points, the best other state lies 73 meV per In higher. One rougher run, whose opposed spins are slight within the atomic spheres, ended 7.7 meV per In above parallel spins, and isn't counted among the other states. So parallel spins may lead by less or not at all."]}}